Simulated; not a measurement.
{"material": "amorphous Si₄₃Y₂₆Al₂₄B₇ oxynitride with 20% N", "nominal_atomic_percent": {"Al": 9.38, "B": 2.74, "N": 12.18, "O": 48.74, "Si": 16.8, "Y": 10.16}, "how_its_cells_were_made": "The learned potential PET-MAD-S 1.6 cooled 6 melts of about 99 atoms (starting temperature 4200 to 4400 K) at 120 K/ps, with its pressure corrected to DFT's, to 45% of their starting temperature, and then to 300 K in a few ps. VASP, in r²SCAN+rVV10 without spin, then relaxed each glass's atoms and volume at 0 K. Springs kept the hot anions from pairing. So fast a quench leaves more disorder than a real glass has, and the composition may really crystallise or unmix.", "cell": "Number 5 of 6. One cell's values scatter about the glass's.", "atoms_in_the_cell": {"Al": 9, "B": 3, "N": 12, "O": 49, "Si": 17, "Y": 10}, "structure": {"method": "A learned potential's quench, last relaxed in r²SCAN+rVV10 by our DFT code.", "cubic_cell_side_angstrom": 10.734, "positions_angstrom": {"Al": [[8.84, 8.66, 7.9], [5.24, 10.07, 8.05], [7.07, 7.74, 2.87], [8.7, 3.67, 6.92], [1.12, 2.28, 2.06], [2.83, 3.49, 8.89], [8.28, 4.32, 9.32], [9.37, 7.28, 5.0], [5.76, 3.67, 5.34]], "B": [[5.57, 4.33, 9.7], [3.79, 5.69, 10.54], [3.72, 5.28, 6.3]], "N": [[7.48, 1.09, 0.86], [4.09, 4.64, 9.63], [2.56, 5.76, 0.78], [6.62, 5.21, 9.34], [2.4, 8.65, 10.6], [1.01, 10.12, 6.54], [0.83, 0.45, 9.0], [10.61, 8.34, 8.44], [4.25, 10.48, 3.97], [3.36, 8.0, 2.63], [5.91, 2.99, 10.32], [8.61, 3.68, 0.3]], "O": [[9.71, 0.37, 5.05], [7.1, 8.9, 1.46], [6.5, 6.27, 1.95], [7.73, 7.81, 8.89], [4.74, 6.22, 6.56], [4.81, 0.44, 6.56], [9.77, 3.58, 5.51], [3.45, 10.14, 8.6], [4.37, 0.91, 0.42], [1.52, 3.62, 10.01], [7.02, 3.96, 6.51], [2.48, 1.02, 2.39], [2.18, 5.28, 3.6], [2.42, 5.64, 6.42], [0.26, 2.78, 3.5], [9.03, 4.48, 2.94], [0.4, 1.42, 0.78], [1.95, 3.15, 7.38], [3.46, 8.16, 5.24], [10.41, 8.63, 4.61], [9.06, 5.21, 7.86], [9.22, 10.39, 7.96], [8.74, 2.79, 8.44], [4.47, 6.79, 0.07], [3.72, 1.97, 8.98], [5.81, 8.25, 3.95], [9.24, 9.87, 0.3], [2.55, 3.31, 1.9], [6.58, 3.44, 2.08], [6.24, 4.92, 4.23], [6.03, 0.59, 8.96], [5.15, 8.76, 9.48], [8.43, 7.12, 3.63], [0.03, 6.23, 5.39], [3.14, 7.7, 7.99], [5.35, 2.13, 4.47], [8.98, 6.33, 0.75], [4.49, 4.61, 2.36], [1.43, 10.09, 3.96], [8.33, 2.14, 3.85], [6.96, 0.15, 4.93], [8.5, 7.7, 6.45], [0.2, 4.59, 1.29], [4.09, 4.06, 5.84], [8.56, 10.37, 2.88], [0.52, 6.04, 9.77], [0.95, 7.58, 1.8], [5.46, 8.62, 6.96], [2.44, 1.62, 4.98]], "Si": [[6.08, 4.91, 2.67], [0.22, 10.05, 5.11], [3.53, 8.65, 9.33], [1.14, 4.96, 0.03], [8.03, 10.3, 1.32], [2.9, 4.85, 2.25], [8.35, 0.54, 4.18], [2.64, 0.43, 3.9], [5.1, 1.55, 9.82], [2.52, 7.64, 1.23], [7.25, 2.72, 0.7], [5.38, 0.58, 5.05], [9.3, 4.86, 1.35], [4.3, 8.7, 3.8], [0.16, 10.01, 8.01], [9.49, 3.26, 3.92], [4.14, 7.76, 6.68]], "Y": [[2.49, 0.95, 7.24], [6.99, 6.33, 7.33], [0.45, 6.4, 7.58], [6.55, 7.32, 10.59], [10.36, 7.94, 0.01], [1.48, 7.42, 3.99], [2.18, 0.29, 10.69], [4.57, 2.15, 2.16], [1.58, 3.77, 5.33], [9.6, 1.21, 9.88]]}}, "density": {"method": "The volume that VASP's r²SCAN+rVV10 gave after the learned potential's quench.", "known_error": "It was 4% from the measured density (root mean square) in 45 oxide glasses and dense films.", "g_per_cm3": 3.48}, "thermal_conductivity": {"method": "Calculated by the harmonic theory of Allen and Feldman, in r²SCAN+rVV10 without spin, by our plane-wave PAW DFT code. That relaxed the cell's atoms again at its volume, to 0.003 eV/Å, and found its force constants by perturbation theory, at 500 eV and Γ. They were interpolated to 4×4×4 wavevectors, with the long-ranged forces of the Born charges. A mode's diffusivity sums its couplings to the others by the heat flux, and we gave that sum's delta function a Gaussian's standard deviation of 1.4 meV, which is four spacings of the lower half of the modes. The modes have Bose–Einstein statistics, and the structure is frozen at every temperature. Anharmonicity, the long free paths of sound waves, any electrons' heat and a film's interfaces are left out.", "known_error": "It usually reads low, and it failed its check on films. For about 55 bulk oxide glasses at room temperature, it gave a median 0.8 of the measured value, and 0.65 to 1.1 for eight in ten. About a quarter of those were measured as diffusivities, which we multiplied by our own heat capacities. For 19 oxide and nitride films the median was 0.8 too, but that range was 0.5 to 1.6, and it predicted the changes between one laboratory's films no better than assuming none. In–Zn and In–Ga–Zn oxides read 0.45 to 0.75, and no oxide of Hf or Zr could be checked. Other temperatures are nearly unchecked, and the cold values can be much lower still, as Si₃N₄'s was at 100 K.", "at_300_k_w_per_m_k": 0.907, "along_x_y_and_z_at_300_k_w_per_m_k": [0.879, 0.877, 0.964], "by_temperature_w_per_m_k": {"100 K": 0.44, "150 K": 0.62, "200 K": 0.748, "250 K": 0.839, "300 K": 0.907, "400 K": 0.996, "500 K": 1.05, "600 K": 1.08}}, "dielectric_response": {"method": "Perturbation theory in r²SCAN+rVV10 by our DFT code, on a shifted 2×2×2 mesh, with the ions' part from the harmonic modes at Γ. One soft mode can dominate that part in a cell.", "known_error": "These weren't themselves checked against measurements. In 356 oxide cells both constants were a median 2% above those of a method in VASP, whose static constant erred by about 25% against measured oxides. That one was 1.6 to 1.8 times too high for five of nine films with much La or Zr, and only 0.4 to 0.6 of the four highest measured constants, those of Nb₂O₅, SrTa₂O₆, LaLuO₃ and a bismuth borate.", "electronic_dielectric_constant": 3.18, "static_dielectric_constant": 9.55, "mean_born_charges_e": {"Al": 2.72, "B": 1.95, "N": -2.3, "O": -1.92, "Si": 3.23, "Y": 3.64}}, "run_times": ["r²SCAN+rVV10 relaxation, perturbation theory with a field and Allen–Feldman sums in our DFT code (100 atoms): 420 s on 16 vCPUs (AMD EPYC)."]}